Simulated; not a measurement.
{"formula": "SrNb4O6", "space_group": "P4/mmm", "property": "relaxed structure and formation energy", "method": {"name": "r²SCAN", "program": "dft", "known_error": "On oxides and halides in our tests, it missed measured formation enthalpies by 0.07 eV per atom and volumes by 1% on average. Its competing phases and elements may have used one too. Put on one zero, their energies agreed within 0.13 meV per atom in nine of ten, but about one magnetic run in fifty ended in another state."}, "notes": ["A learned potential took the relaxation's first steps, and DFT finished it. No distortion of lower symmetry was looked for, except any that an order of spins or orbitals brings, so the crystal may be unstable against one.", "The hull is built from a list of measured and predicted phases of these elements, in the same method. Most of those were relaxed by a learned potential and then loosely by DFT, which in a few left the potential's cell as it was.", "In our tests the cohesive energies of 22 transition metals missed by 0.4 eV per atom on average, and a compound carries its elements' errors in proportion.", "The states at the Fermi level are averaged over about 0.1 eV.", "A label such as Nb1 counts that element's sites, in the structure's order.", "A crystal with this formula and space group has been made, but this one began from another, predicted structure, and needn't have the same arrangement of atoms.", "The formation energy is relative to fcc Sr (ferromagnetic in r²SCAN, unlike the real metal; the moments lower it by about 8 meV per atom), bcc Nb and O₂ molecules."], "structure": {"cell": {"a": 4.176, "c": 8.083}, "sites": [["Sr", "1a", 0, 0, 0], ["Nb", "2e", 0, 0.5, 0.5], ["Nb", "2h", 0.5, 0.5, 0.2513], ["O", "1b", 0, 0, 0.5], ["O", "1c", 0.5, 0.5, 0], ["O", "4i", 0, 0.5, 0.2368]], "relaxed_in": "r²SCAN", "before_relaxation": {"source": "a calculated one from the Alexandria database", "space_group": "P4/mmm", "cell": {"a": 4.222, "c": 8.187}, "sites": [["Sr", "1a", 0, 0, 0], ["Nb", "2e", 0, 0.5, 0.5], ["Nb", "2h", 0.5, 0.5, 0.2514], ["O", "1b", 0, 0, 0.5], ["O", "1c", 0.5, 0.5, 0], ["O", "4i", 0, 0.5, 0.2374]]}}, "values": {"formation_energy_eV_per_atom": -2.643, "energy_above_hull_meV_per_atom": 5, "cohesive_energy_eV_per_atom": 6.69, "band_gap_eV": 0.0, "states_at_fermi_level_per_eV_per_atom": 0.21, "unenhanced_sommerfeld_coefficient_mJ_per_K2_per_mol_of_atoms": 0.49, "density_g_per_cm3": 6.54, "volume_Å3_per_atom": 12.81, "magnetic_order": "none", "dimensions_of_bonding": 3, "is_polar": false, "nearest_neighbours_Å": {"Nb–O": 2.03, "Sr–O": 2.83}, "neighbours": {"Sr": "12 O (8 at 2.83 and 4 at 2.95 Å) [SrO₁₂ cuboctahedron]", "Nb1": "4 O (2 at 2.09 and 2 at 2.13 Å) and 8 Nb (4 at 2.90 and 4 at 2.95 Å)", "Nb2": "5 O (1 at 2.03 and 4 at 2.09 Å) and 4 Nb at 2.90 Å [NbO₅ square pyramid]", "O1": "4 Nb at 2.09 Å", "O2": "2 Nb at 2.03 Å (180° apart) and 4 Sr at 2.95 Å", "O3": "3 Nb (2 at 2.09 and 1 at 2.13 Å) and 2 Sr at 2.83 Å"}, "shortest_distances_of_other_pairs_Å": {"Sr–Nb": 3.58}, "lowest_mixture_of_other_formulas": [{"formula": "SrNb7O9", "space_group": "P4/mmm", "share_of_atoms": 0.618, "formation_energy_eV_per_atom": -2.498, "structure_is_by_analogy": true}, {"formula": "SrNb2O4", "space_group": "Pbcm", "share_of_atoms": 0.382, "formation_energy_eV_per_atom": -2.891, "structure_is_from": "the Materials Project"}], "energy_above_that_mixture_meV_per_atom": 5}, "notes_on_the_results": {"notes": ["Another structure of this formula, one from the Materials Project in space group P4/mmm too but with its atoms arranged differently, lies 7 meV per atom above the crystal.", "The relaxed crystal is itself among the listed phases.", "No lower state came from starting with parallel or opposed spins. The first, coarse run had moments, which died in the relaxation."]}, "run_times": {"relaxation_and_ground_state": ["The learned potential PET-MAD, first guess at the structure, which DFT may not use (11 atoms): 11 s on 4 vCPUs (AMD EPYC).", "r²SCAN single point, 16 runs: from 6 s (11 atoms, 150 k-points, light settings) to 26 s (22 atoms, 64 k-points, spin-polarised, light settings) on 4 vCPUs (AMD EPYC), summing to 4.0 min.", "r²SCAN single point, 2 runs (22 atoms, spin-polarised, light settings): 10 s (75 k-points) and 12 s (64 k-points) on 16 vCPUs (AMD EPYC).", "r²SCAN relaxation, 2 runs (11 atoms, 294 k-points, spin-polarised, 5 steps): 11 s each on 16 vCPUs (AMD EPYC).", "r²SCAN single point with band energies (11 atoms, 300 k-points, bands at 160 k-points): 9 s on 16 vCPUs (AMD EPYC).", "Together these used 31 vCPU-minutes."]}}